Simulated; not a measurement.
{"formula": "Fr3H2Cl", "space_group": "P-3m1", "property": "electric field gradients and quadrupole couplings", "method": {"name": "r²SCAN+rVV10", "program": "dft", "known_error": "In our tests on 74 crystals, 83 quadrupole couplings of various elements lay typically 10% from the measured ones, and within 25% four times in five, though small ones can be far off."}, "notes": ["The gradients are for atoms at rest. Vzz is the tensor's principal value of largest size. A coupling is the size of eQVzz/h, for the isotope's tabulated quadrupole moment Q (Stone, IAEA, INDC(NDS)-0833, 2021). A site's number counts its element's sites in the structure's order.", "We haven't compared a gradient at Fr1 and Fr2 with measurement, so the known error doesn't cover it.", "Our tests had no ²H.", "The values leave out spin–orbit coupling.", "The remaining notes are on the crystal's structure and ground state.", "Nearly all the compounds of Fr from which the hull is built are copies of like elements' compounds, so a missing competing phase is likelier than usual.", "The gap in r²SCAN+rVV10 is typically 20 to 30% too narrow, by our tests."], "values": {"sites": {"Fr1": {"Vzz_1e21_V_per_m2": 6.87, "asymmetry": 0.0}, "Fr2": {"Vzz_1e21_V_per_m2": -3.66, "asymmetry": 0.0}, "H": {"Vzz_1e21_V_per_m2": -0.009, "asymmetry": 0.0, "isotope": "2H", "quadrupole_coupling_size_MHz": 0.0006, "highest_NQR_line_MHz": 0.0005}, "Cl": {"Vzz_1e21_V_per_m2": 0.48, "asymmetry": 0.0, "Vzz_axis": "along c", "isotope": "35Cl", "quadrupole_coupling_size_MHz": 0.94, "highest_NQR_line_MHz": 0.47}}}, "structure": {"cell": {"a": 4.671, "c": 11.607}, "sites": [["Fr", "1a", 0, 0, 0], ["Fr", "2d", "1/3", "2/3", 0.3086], ["H", "2d", "1/3", "2/3", 0.8454], ["Cl", "1b", 0, 0, 0.5]], "relaxed_in": "r²SCAN+rVV10", "starting_structure": "a guess, made by putting other elements into another crystal's structure, with its cell estimated from like compounds, by learned potentials and a fit to DFT's volumes"}, "ground_state": {"method": "r²SCAN+rVV10", "program": "dft", "energy_above_hull_meV_per_atom": 22, "magnetic_order": "none"}, "notes_on_the_results": {"notes": ["By Löwdin's projections, Cl's p orbital along the axis of Vzz holds 1.93 electrons, and the two across it 1.94 each on average. These counts move charge from anions to cations, so they compare only between sites with like neighbours, and to about 0.03 electron. In our tests an imbalance of under 0.2 electron followed the gradient poorly."]}, "run_times": {"this_property": ["r²SCAN+rVV10 single point with electric field gradients (6 atoms, 243 k-points): 35 s on 4 vCPUs (Intel Xeon).", "r²SCAN+rVV10 single point (6 atoms, 243 k-points): 33 s on 4 vCPUs (Intel Xeon).", "Together these used 4.5 vCPU-minutes."]}}